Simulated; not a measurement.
{"material": "amorphous Hf₇₆Zr₁₇Y₇ oxynitride with 47% N", "nominal_atomic_percent": {"Hf": 29.33, "N": 28.86, "O": 32.55, "Y": 2.7, "Zr": 6.56}, "how_its_cells_were_made": "The learned potential PET-MAD-S 1.6 cooled 6 melts of about 99 atoms (starting temperature 4400 to 4500 K) at 96 to 99 K/ps, with its pressure corrected to DFT's, to 45% of their starting temperature, and then to 300 K in a few ps. VASP, in r²SCAN+rVV10 without spin, then relaxed each glass's atoms and volume at 0 K. Springs kept the hot anions from pairing. So fast a quench leaves more disorder than a real glass has, and the composition may really crystallise or unmix.", "cell": "Number 6 of 6. One cell's values scatter about the glass's.", "atoms_in_the_cell": {"Hf": 29, "N": 28, "O": 31, "Y": 2, "Zr": 6}, "structure": {"method": "A learned potential's quench, last relaxed in r²SCAN+rVV10 by our DFT code.", "cubic_cell_side_angstrom": 10.842, "positions_angstrom": {"Hf": [[1.84, 3.85, 0.56], [1.07, 6.85, 1.34], [5.16, 8.79, 8.7], [3.07, 2.69, 7.99], [5.76, 10.27, 0.81], [4.49, 1.73, 2.51], [6.9, 4.78, 2.53], [2.74, 0.38, 10.36], [1.26, 5.91, 6.68], [3.93, 5.23, 3.73], [8.15, 3.99, 8.53], [6.06, 3.0, 5.37], [10.47, 1.83, 9.07], [7.52, 0.61, 3.48], [7.1, 9.36, 6.08], [9.15, 7.1, 8.56], [3.67, 5.83, 8.64], [9.1, 1.0, 6.15], [2.69, 9.92, 2.86], [3.86, 8.17, 5.93], [1.7, 8.42, 9.09], [6.69, 6.03, 6.18], [5.74, 8.06, 3.17], [10.83, 1.56, 3.22], [4.06, 0.41, 5.5], [9.12, 4.06, 5.64], [0.84, 4.59, 3.57], [8.02, 2.17, 0.65], [9.42, 4.98, 0.65]], "N": [[5.06, 9.77, 6.74], [8.0, 6.41, 1.78], [0.06, 0.58, 5.08], [7.56, 0.31, 7.32], [4.23, 1.6, 9.47], [5.27, 6.05, 2.38], [3.39, 9.66, 9.14], [2.35, 7.09, 10.3], [8.92, 8.48, 10.28], [1.57, 2.17, 9.7], [8.39, 10.3, 4.85], [0.45, 5.3, 0.06], [7.09, 3.93, 6.83], [2.38, 5.44, 2.19], [2.63, 7.34, 7.31], [8.23, 5.73, 9.83], [6.96, 7.65, 4.81], [4.8, 1.98, 6.66], [9.63, 2.92, 7.46], [8.05, 2.29, 4.81], [2.15, 4.58, 7.84], [0.98, 3.0, 2.18], [6.36, 1.32, 1.57], [6.33, 10.2, 9.65], [7.82, 8.36, 7.69], [3.8, 10.84, 1.32], [10.32, 0.07, 7.89], [5.52, 8.28, 1.03]], "O": [[8.7, 5.7, 7.11], [5.21, 3.52, 3.38], [0.18, 7.31, 7.97], [5.2, 7.0, 7.23], [10.63, 3.18, 4.57], [2.25, 5.1, 4.98], [9.36, 3.26, 10.24], [10.44, 5.7, 2.5], [5.2, 4.93, 5.4], [8.66, 3.57, 1.98], [3.69, 2.85, 1.1], [9.16, 0.95, 2.16], [10.57, 8.2, 2.21], [6.61, 3.94, 0.68], [2.45, 9.56, 5.28], [5.65, 1.08, 4.29], [7.83, 5.15, 4.38], [0.94, 10.8, 2.34], [4.69, 4.07, 8.5], [3.07, 1.04, 3.8], [5.23, 6.94, 9.76], [3.69, 4.93, 10.59], [2.42, 1.13, 6.78], [10.52, 5.74, 5.18], [4.08, 7.13, 4.32], [1.03, 9.9, 10.4], [6.92, 2.49, 9.46], [4.55, 9.57, 3.9], [9.14, 0.7, 10.36], [2.69, 8.16, 1.93], [7.04, 9.67, 2.44]], "Y": [[9.17, 7.12, 3.64], [10.16, 9.93, 0.98]], "Zr": [[4.03, 6.84, 0.79], [5.03, 3.34, 10.41], [8.44, 10.09, 8.9], [1.02, 10.59, 6.47], [7.29, 7.31, 0.13], [5.9, 1.12, 8.23]]}}, "density": {"method": "The volume that VASP's r²SCAN+rVV10 gave after the learned potential's quench.", "known_error": "It was 4% from the measured density (root mean square) in 45 oxide glasses and dense films.", "g_per_cm3": 8.85}, "thermal_conductivity": {"method": "Calculated by the harmonic theory of Allen and Feldman, in r²SCAN+rVV10 without spin, by our plane-wave PAW DFT code. That relaxed the cell's atoms again at its volume, to 0.003 eV/Å, and found its force constants by perturbation theory, at 500 eV and Γ. They were interpolated to 4×4×4 wavevectors, with the long-ranged forces of the Born charges. A mode's diffusivity sums its couplings to the others by the heat flux, and we gave that sum's delta function a Gaussian's standard deviation of 1.2 meV, which is four spacings of the lower half of the modes. The modes have Bose–Einstein statistics, and the structure is frozen at every temperature. Anharmonicity, the long free paths of sound waves, any electrons' heat and a film's interfaces are left out.", "known_error": "It usually reads low, and it failed its check on films. For about 55 bulk oxide glasses at room temperature, it gave a median 0.8 of the measured value, and 0.65 to 1.1 for eight in ten. About a quarter of those were measured as diffusivities, which we multiplied by our own heat capacities. For 19 oxide and nitride films the median was 0.8 too, but that range was 0.5 to 1.6, and it predicted the changes between one laboratory's films no better than assuming none. In–Zn and In–Ga–Zn oxides read 0.45 to 0.75, and no oxide of Hf or Zr could be checked. Other temperatures are nearly unchecked, and the cold values can be much lower still, as Si₃N₄'s was at 100 K.", "at_300_k_w_per_m_k": 0.799, "along_x_y_and_z_at_300_k_w_per_m_k": [0.753, 0.823, 0.822], "by_temperature_w_per_m_k": {"100 K": 0.4, "150 K": 0.545, "200 K": 0.657, "250 K": 0.739, "300 K": 0.799, "400 K": 0.875, "500 K": 0.918, "600 K": 0.943}}, "dielectric_response": {"method": "Perturbation theory in r²SCAN+rVV10 by our DFT code, on a shifted 2×2×2 mesh, with the ions' part from the harmonic modes at Γ. One soft mode can dominate that part in a cell.", "known_error": "These weren't themselves checked against measurements. In 356 oxide cells both constants were a median 2% above those of a method in VASP, whose static constant erred by about 25% against measured oxides. That one was 1.6 to 1.8 times too high for five of nine films with much La or Zr, and only 0.4 to 0.6 of the four highest measured constants, those of Nb₂O₅, SrTa₂O₆, LaLuO₃ and a bismuth borate.", "electronic_dielectric_constant": 5.86, "static_dielectric_constant": 20.9, "mean_born_charges_e": {"Hf": 4.76, "N": -3.28, "O": -2.69, "Y": 4.16, "Zr": 4.82}}, "run_times": ["r²SCAN+rVV10 relaxation, perturbation theory with a field and Allen–Feldman sums in our DFT code (96 atoms): 808 s on 16 vCPUs (AMD EPYC)."]}